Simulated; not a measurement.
{"compound": "Fe(C6H12NS2)3", "formula": "C18H36FeN3S6", "g_per_mol": 542.7, "ligands_with_charges_guessed_from_their_bond_lengths": {"C6H12NS2": "CCN(C(=S)[S-])C(C)C, bound by 2 S"}, "crystal": "The start is a measured structure (at 100 K, Akhtar et al., 2011, doi:10.1039/c1jm10703h; COD 7206350). As it's used here, it's in P2_1/c and is made of molecules, with 4 C18H36FeN3S6 in a primitive cell.", "method": "Plane-wave PAW DFT in VASP 6.6.1, at 520 eV, without spin–orbit coupling. rev-vdW-DF2 relaxed the crystal, with its cell and in its starting symmetry unless a mode at Γ proved clearly unstable, and the free molecule. r²SCAN-D4, r²SCAN+rVV10 and, in all but the dearest crystals, PBE0-D4 are single points on those structures. The compound is taken to stay this crystal and to evaporate whole: melting, other crystal forms, the loss of a ligand and decomposition weren't calculated, so a value doesn't show that it can be sublimed. Each molecule is in a cube that keeps it over 9 Å from its images, with a dipole correction. The crystal's k-mesh is 2×1×1 for its energies, in a primitive cell of 10.1×14.6×17.8 Å, and repeats over at least 10.5 Å for its relaxation. PBE0's exact exchange is cut off at 7 Å in both phases. No larger or smaller molecule was tried in the vapour. Its vibrations weren't calculated, so it has no vapour pressure, and the crystal's stability is untested.", "known_errors": ["In a check against measurements, rev-vdW-DF2 met our marks for enthalpies and temperatures, but missed our mark for changes between like compounds. They're mostly halides, carbonyls, cyclopentadienyls and β-diketonates, with no amide or alkoxide. Some vibrations, single points and gases' shapes were redone after its first scores.", "On 69 measured crystals the enthalpy's mean error was 13% in rev-vdW-DF2, 13% in r²SCAN-D4, 19% in r²SCAN+rVV10 and 11% in PBE0-D4, with biases of +8%, +3%, +17% and +3%. Part of that is the measurements', as two of one compound differ by 13% on average, in the 39 that have several. In rev-vdW-DF2 the change between 92 like pairs was off by 14 kJ/mol (81% of its mean size), with the right sign in 40 of the 53 changes of 10 kJ/mol or more.", "On 29, the kelvins at which a measured pressure is reached were off by 8%, 12%, 8% and 12%, in that order of methods, and the pressures by a mean 1.0, 1.6, 1.0 and 1.7 powers of ten. For the 16 metal-organics, hypothetical packings included, log10 of the calculated pressure over the measured one averaged +1.2, +1.9, +0.1 and +2.4, and 9 M(acac)3's entropies of sublimation were 12 to 20% too high, which r²SCAN+rVV10's high enthalpies offset.", "Hypothetical packings were off by 24% in 25 enthalpies and 15% in 6 temperatures, in rev-vdW-DF2. The worst temperature, ZrBr4's, was off by -44%.", "A second DFT program, our DFT code, repeated 44 early crystals' static energies on the same structures. It differed by a mean 1.5% in r²SCAN+rVV10, but was always lower in rev-vdW-DF2: by 4 to 7% for compounds with carbon, and by up to 18% for halides.", "In small crystals, 680 eV (six tested) or finer grids (five) moved the static energies by 0.6% at most. Another 3 Å on the least vacuum and the mesh's least repeat (eleven) moved them by up to 0.3%, or 2% in SbI3. A larger cell for the vibrations moved six crystals' entropies by up to 1.6%, and their lowest optical modes by up to 7%, but in 39 whose first cell had forces of over 0.04 eV/Å it moved the entropy by up to 6%, and in 17 of those a low mode by 10 to 58%. ", "For a random 30 early molecules of over 35 atoms, a longer search of the gas's shapes, from another seed, gained at most 0.6 kJ/mol (0.3% of the static energy). "], "spin": {"net_unpaired_electrons": "1", "about": "The lowest that was found in r²SCAN, for the molecule in its starting shape. It's held in both phases, with the crystal's molecules parallel.", "others_in_kJ_per_mol_above_it": {"3": 54, "5": 61}}, "sublimation": [{"change": "Fe(C6H12NS2)3, crystal → Fe(C6H12NS2)3, gas", "static_energy_kJ_per_mol": {"rev-vdW-DF2": 213.3, "r²SCAN-D4": 188.4, "r²SCAN+rVV10": 213.8, "PBE0-D4": 185.5, "range": "28.3 kJ/mol, 14% of their mean size"}, "enthalpy_at_298_K_kJ_per_mol_guessed_as_2RT_less": {"rev-vdW-DF2": 208.4, "r²SCAN-D4": 183.4, "r²SCAN+rVV10": 208.9, "PBE0-D4": 180.5, "range": "28.4 kJ/mol, 15% of their mean size"}}], "parts_of_the_first_static_energy_kJ_per_mol": {"parting_the_rigid_molecules_in_rev-vdW-DF2": 222.5, "their_relaxing_in_the_gas_in_rev-vdW-DF2": -9.2, "the_D4_term_of_r²SCAN-D4": 117.6, "the_D4_term_of_PBE0-D4": 193.9}, "in_rev-vdW-DF2": {"mean_bonds_Å": {"measured": {"Fe–S": 2.315}, "relaxed_crystal": {"Fe–S": 2.293}, "gas": {"Fe–S": 2.284}}, "crystal": {"density_g_per_cm3": 1.429, "short_contacts_between_molecules_Å": {"S···H": 2.62, "S···C": 3.37, "H···H": 2.17}, "space_group": "P2_1/c", "hall_symbol": "-P 2ybc", "cell_Å_and_degrees": [14.596, 10.083, 19.701, 90.0, 119.559, 90.0], "fractional_sites": "Fe 0.7547 0.7239 0.5159; S 0.6631 0.6743 0.3854; S 0.8539 0.5623 0.5010; S 0.6149 0.8417 0.5050; S 0.6789 0.5894 0.5673; S 0.8779 0.7727 0.6415; S 0.8438 0.9095 0.5072; N 0.7640 0.4804 0.3502; N 0.5128 0.7089 0.5691; N 0.9984 0.9842 0.6525; C 0.7606 0.5604 0.4032; C 0.5889 0.7128 0.5498; C 0.9200 0.9017 0.6072; C 0.8521 0.2619 0.4069; C 0.5682 0.5827 0.6930; C 0.1370 0.8723 0.7737; C 0.6377 0.3490 0.2335; C 0.7214 0.5586 0.2186; C 0.4087 0.8541 0.6084; C 0.3369 0.7852 0.4675; C 0.1491 0.1122 0.6607; C 0.9761 0.2240 0.6219; C 0.8572 0.3960 0.3728; C 0.4974 0.5886 0.6046; C 0.0474 0.9730 0.7379; C 0.6811 0.4862 0.2668; C 0.4354 0.8183 0.5449; C 0.0297 0.0956 0.6191; H 0.8377 0.2750 0.4563; H 0.9282 0.2106 0.4286; H 0.7896 0.1983 0.3631; H 0.6515 0.5853 0.7084; H 0.5538 0.6655 0.7230; H 0.5536 0.4889 0.7150; H 0.1083 0.7724 0.7501; H 0.1694 0.8693 0.8373; H 0.2013 0.8996 0.7625; H 0.6976 0.2864 0.2307; H 0.5717 0.3601 0.1734; H 0.6079 0.2970 0.2678; H 0.7489 0.6591 0.2411; H 0.7867 0.5046 0.2180; H 0.6583 0.5666 0.1574; H 0.3668 0.7726 0.6187; H 0.3559 0.9408 0.5893; H 0.4797 0.8785 0.6638; H 0.3582 0.7593 0.4227; H 0.2840 0.8719 0.4473; H 0.2942 0.7006 0.4744; H 0.1805 0.1371 0.7228; H 0.1689 0.1941 0.6334; H 0.1889 0.0225 0.6564; H 0.8900 0.2121 0.5923; H 0.9947 0.3043 0.5926; H 0.0045 0.2540 0.6829; H 0.9269 0.4513 0.4158; H 0.8655 0.3826 0.3207; H 0.5122 0.5019 0.5771; H 0.4137 0.5834 0.5880; H 0.9849 0.9459 0.7514; H 0.0755 0.0721 0.7627; H 0.6173 0.5452 0.2666; H 0.4745 0.9045 0.5356; H 0.0020 0.0685 0.5577"}, "gas": {"Fe(C6H12NS2)3": {"search": "The learned potential OrbMol-v2 relaxed 40 shaken starts, with any groups turned, and no other isomer tried. DFT relaxed the shape that it has in the crystal's start, and the potential's lowest. The second ended lower, by 0.8 kJ/mol.", "ligand_atoms_at_bonding_distance": "Fe has 6 S", "dipole_D_in_r²SCAN": 0.29, "structure_Å": "Fe -0.017 0.033 0.029; S -1.999 0.503 -0.989; S -1.258 1.016 1.648; S 1.088 -0.312 -1.955; S 1.108 2.000 -0.347; S 1.622 -0.796 1.393; S -0.611 -2.148 0.307; N -3.748 1.673 0.734; N 2.556 1.877 -2.636; N 1.198 -3.426 1.891; C -2.530 1.140 0.503; C 1.723 1.271 -1.767; C 0.801 -2.297 1.276; C -5.520 0.523 -0.607; C 4.150 3.400 -1.452; C 3.694 -3.588 1.963; C -5.421 1.921 2.558; C -3.860 3.832 1.932; C 4.418 1.312 -4.188; C 2.067 1.765 -5.056; C -0.458 -4.765 3.140; C 1.170 -5.892 1.538; C -4.702 1.793 -0.372; C 2.960 3.268 -2.404; C 2.392 -3.410 2.745; C -4.043 2.315 2.029; C 2.919 1.219 -3.907; C 0.354 -4.639 1.849; H -4.854 -0.329 -0.802; H -6.173 0.656 -1.484; H -6.151 0.285 0.261; H 3.918 2.933 -0.485; H 5.051 2.925 -1.866; H 4.370 4.465 -1.276; H 3.735 -4.568 1.466; H 4.552 -3.512 2.649; H 3.791 -2.802 1.202; H -6.234 2.294 1.914; H -5.566 2.358 3.557; H -5.515 0.828 2.643; H -2.848 4.073 1.575; H -4.593 4.283 1.244; H -3.999 4.296 2.921; H 4.745 2.350 -4.353; H 4.651 0.743 -5.100; H 5.002 0.886 -3.359; H 0.997 1.654 -4.825; H 2.281 1.211 -5.982; H 2.278 2.829 -5.246; H 0.193 -4.928 4.014; H -1.146 -5.622 3.071; H -1.053 -3.856 3.309; H 1.720 -5.781 0.592; H 0.489 -6.751 1.441; H 1.889 -6.129 2.337; H -4.131 2.046 -1.282; H -5.363 2.647 -0.154; H 2.089 3.805 -1.993; H 3.192 3.717 -3.381; H 2.276 -4.206 3.495; H 2.405 -2.449 3.283; H -3.285 1.919 2.724; H 2.664 0.158 -3.762; H -0.346 -4.470 1.015"}}}, "run_times": ["r²SCAN single point on a molecule, to choose its spin, in VASP, 3 runs (64 atoms): 270 to 299 s each on 16 vCPUs (AMD EPYC, Intel Xeon).", "rev-vdW-DF2 relaxation of a crystal and its cell in VASP (256 atoms): 6,216 s on 32 vCPUs (AMD EPYC).", "single points on a crystal, up to r²SCAN+rVV10, in VASP (256 atoms): 3,224 s on 32 vCPUs (AMD EPYC).", "single points on a crystal, up to PBE0, in VASP (256 atoms): 17,998 s on 32 vCPUs (AMD EPYC).", "rev-vdW-DF2 single point on a molecule in its crystal's shape, in VASP (64 atoms): 647 s on 16 vCPUs (AMD EPYC).", "a search of a molecule's shapes, with the learned potential OrbMol-v2 (64 atoms): 126 s on 8 vCPUs (AMD EPYC).", "rev-vdW-DF2 relaxation of a molecule in VASP, 2 runs (64 atoms): 4,803 to 12,776 s each on 16 vCPUs (AMD EPYC).", "single points on a molecule, up to r²SCAN+rVV10, in VASP (64 atoms): 10,765 s on 16 vCPUs (AMD EPYC).", "single points on a molecule, up to PBE0, in VASP (64 atoms): 14,056 s on 16 vCPUs (AMD EPYC)."]}